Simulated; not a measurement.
{"formula": "C11H10CuN4O5", "space_group": "P-1", "property": "relaxed structure and formation energy", "method": {"name": "r²SCAN+rVV10", "program": "dft", "known_error": "On molecular and organic crystals with hydrogen in our tests, none with a Hubbard U, it put 14 formation energies 0.1 eV per atom below their measured enthalpies, and made volumes 5% too small, on average. Its competing phases and elements may have used any of our builds. Put on one zero, their energies agreed within 0.13 meV per atom in nine of ten, but about one magnetic run in fifty ended in another state."}, "notes": ["The hull is built from a list of measured and predicted phases of these elements, in the same method. Most of those were relaxed by a learned potential and then loosely by DFT, which in a few left the potential's cell as it was.", "In our tests the cohesive energies of 22 transition metals missed by 0.4 eV per atom on average, and a compound carries its elements' errors in proportion.", "The formation energy leaves out zero-point energy, which matters with so much hydrogen, and in our tests those of compounds rich in N–H bonds lay 0.06 to 0.19 eV per atom below their measured enthalpies.", "The cohesive energy is relative to free atoms, and not to free molecules.", "An organic compound can lie far above the hull and still keep, since its bonds change only over high barriers.", "The groups are judged by their atoms' distances, and leave out bonds to metals.", "A label such as C1 counts that element's sites, in the structure's order.", "The formation energy is relative to fcc Cu, graphite, O₂ molecules, N₂ molecules and H₂ molecules.", "Our list of phases has no other structure of this formula, so none was compared.", "r²SCAN binds monovalent Cu in oxides too weakly against divalent Cu and the metal, by about 0.1 eV for each Cu atom in our test against measurement. So it makes Cu₂O unstable against CuO and Cu, though the real one is stable.", "Without a U, the gap in r²SCAN+rVV10 of a compound with moments on an open d shell can be several times too narrow.", "r²SCAN+rVV10 can choose the wrong magnetic order, or give one to a crystal that really has none."], "caution": "Some of these results are doubtful; see the notes after them.", "values": {"formation_energy_eV_per_atom": -0.371, "energy_above_hull_meV_per_atom": 182, "cohesive_energy_eV_per_atom": 5.07, "band_gap_eV": 1.79, "gap_is_direct": false, "least_direct_gap_eV": 1.81, "density_g_per_cm3": 1.99, "volume_Å3_per_atom": 9.19, "magnetic_order": "antiferromagnetic", "kind_of_order_is_decided_in_this_method": false, "net_moment_μB_per_formula_unit": 0.0, "covalent_groups_of_non_metals_per_formula_unit": {"C7H3NO4": 1, "C4H5N3": 1, "H2O": 1}, "dimensions_of_bonding": 0, "is_polar": false, "nearest_neighbours_Å": {"O–H": 0.98, "N–H": 1.02, "C–H": 1.08, "C–O": 1.23, "C–N": 1.33, "Cu–N": 1.91}, "neighbours": {"Cu": "2 N at 1.91 and 1.98 Å and 3 O (1 at 2.02, 1 at 2.04 and 1 at 2.29 Å) [distorted CuN₂O₃ square pyramid]", "C1 and C5": "1 N at 1.33 Å and 2 C at 1.39 to 1.51 Å", "C2, C7, C8 and C9": "1 H at 1.08 to 1.09 Å and 2 C at 1.38 to 1.39 Å (C–C–C 116 to 121°)", "C3 and C6": "2 O at 1.23 to 1.29 Å (125° apart) and 1 C at 1.50 to 1.51 Å", "C4 and C11": "1 H at 1.08 to 1.09 Å, 1 N at 1.33 to 1.34 Å and 1 C at 1.38 to 1.39 Å (N–C–C 123°)", "C10": "3 N (1 at 1.33, 1 at 1.35 and 1 at 1.37 Å)", "O1 and O4": "1 C at 1.28 to 1.29 Å and 1 Cu at 2.02 to 2.04 Å (C–O–Cu 114 to 115°)", "O2": "2 H at 0.98 and 0.99 Å (102° apart) and 1 Cu at 2.29 Å", "O3 and O5": "1 C at 1.23 to 1.24 Å", "N1 and N2": "2 C at 1.33 to 1.37 Å (117 to 123° apart) and 1 Cu at 1.91 to 1.98 Å", "N3": "2 H at 1.02 Å (118° apart) and 1 C at 1.33 Å", "N4": "2 C at 1.33 and 1.35 Å (118° apart)", "H1, H2, H4, H6, H8 and H9": "1 C at 1.08 to 1.09 Å", "H3": "1 O at 0.98 Å, facing 1 O at 1.77 Å (O–H···O 156°)", "H5": "1 O at 0.99 Å, facing 1 N at 1.87 Å (O–H···N 175°)", "H7 and H10": "1 N at 1.02 Å, facing 1 O at 1.80 to 1.93 Å (N–H···O 157 to 167°)"}, "lowest_mixture_of_other_formulas": [{"formula": "NH4HCO3", "space_group": "Pccn", "share_of_atoms": 0.403, "formation_energy_eV_per_atom": -0.965, "structure_is_from": "the Materials Project"}, {"formula": "C", "share_of_atoms": 0.294}, {"formula": "NH4CH2O2N", "space_group": "Ibam", "share_of_atoms": 0.222, "formation_energy_eV_per_atom": -0.731, "structure_is_from": "the Materials Project"}, {"formula": "N2", "space_group": "P4_2/mnm", "share_of_atoms": 0.048, "formation_energy_eV_per_atom": -0.047, "structure_is_from": "the Materials Project"}, {"formula": "Cu", "share_of_atoms": 0.032}], "energy_above_that_mixture_meV_per_atom": 182}, "structure": {"cell": {"a": 7.25, "b": 7.845, "c": 11.407, "alpha": 80.35, "beta": 88.65, "gamma": 63.17}, "sites": [["Cu", "2i", 0.084, 0.1346, 0.2708], ["C", "2i", 0.0049, 0.8635, 0.1789], ["C", "2i", 0.1006, 0.2411, 0.8373], ["C", "2i", 0.1758, 0.8774, 0.1074], ["C", "2i", 0.1864, 0.3717, 0.3891], ["C", "2i", 0.1866, 0.0232, 0.6591], ["C", "2i", 0.2104, 0.8922, 0.5709], ["C", "2i", 0.2557, 0.2321, 0.7604], ["C", "2i", 0.2657, 0.4925, 0.4136], ["C", "2i", 0.2995, 0.1241, 0.6691], ["C", "2i", 0.3643, 0.3232, 0.2172], ["C", "2i", 0.4052, 0.5149, 0.3352], ["O", "2i", 0.1031, 0.7978, 0.5927], ["O", "2i", 0.162, 0.6144, 0.8596], ["O", "2i", 0.2396, 0.7873, 0.0239], ["O", "2i", 0.2451, 0.9867, 0.1411], ["O", "2i", 0.3239, 0.8811, 0.4875], ["N", "2i", 0.0419, 0.0314, 0.7347], ["N", "2i", 0.2317, 0.287, 0.2923], ["N", "2i", 0.4052, 0.2502, 0.117], ["N", "2i", 0.4573, 0.4309, 0.2398], ["H", "2i", 0.0643, 0.3279, 0.9069], ["H", "2i", 0.0826, 0.338, 0.4469], ["H", "2i", 0.1672, 0.6641, 0.9318], ["H", "2i", 0.2255, 0.5646, 0.49], ["H", "2i", 0.2966, 0.5915, 0.8269], ["H", "2i", 0.3426, 0.3094, 0.7737], ["H", "2i", 0.3574, 0.1509, 0.1045], ["H", "2i", 0.4201, 0.114, 0.6083], ["H", "2i", 0.4788, 0.6031, 0.3516], ["H", "2i", 0.5188, 0.2595, 0.0664]], "relaxed_in": "r²SCAN+rVV10", "before_relaxation": {"source": "a measured one from the Crystallography Open Database", "space_group": "P-1", "cell": {"a": 7.438, "b": 8.032, "c": 11.422, "alpha": 80.98, "beta": 87.26, "gamma": 64.49}, "sites": [["Cu", "2i", 0.0838, 0.1336, 0.2723], ["C", "2i", 0.0024, 0.8669, 0.1831], ["C", "2i", 0.0999, 0.2365, 0.8301], ["C", "2i", 0.1719, 0.8808, 0.109], ["C", "2i", 0.1844, 0.3733, 0.3851], ["C", "2i", 0.1866, 0.0176, 0.6542], ["C", "2i", 0.2079, 0.8872, 0.5664], ["C", "2i", 0.251, 0.2263, 0.7521], ["C", "2i", 0.2651, 0.4885, 0.4086], ["C", "2i", 0.2959, 0.1173, 0.6623], ["C", "2i", 0.3681, 0.3129, 0.2162], ["C", "2i", 0.4059, 0.504, 0.3312], ["O", "2i", 0.1009, 0.7969, 0.5903], ["O", "2i", 0.1522, 0.6218, 0.8576], ["O", "2i", 0.2335, 0.7913, 0.0273], ["O", "2i", 0.2374, 0.9895, 0.1417], ["O", "2i", 0.3182, 0.8766, 0.4823], ["N", "2i", 0.0441, 0.0271, 0.7315], ["N", "2i", 0.2311, 0.2845, 0.2902], ["N", "2i", 0.4146, 0.2348, 0.1188], ["N", "2i", 0.4603, 0.4186, 0.2372], ["H", "2i", 0.0686, 0.3109, 0.8896], ["H", "2i", 0.0923, 0.3555, 0.4374], ["H", "2i", 0.1425, 0.6638, 0.9182], ["H", "2i", 0.227, 0.5527, 0.4733], ["H", "2i", 0.2668, 0.5965, 0.8317], ["H", "2i", 0.3238, 0.2935, 0.7599], ["H", "2i", 0.368, 0.159, 0.105], ["H", "2i", 0.3964, 0.1118, 0.6092], ["H", "2i", 0.4664, 0.579, 0.3459], ["H", "2i", 0.5, 0.251, 0.077]]}}, "measured": ["Measured at 294 K: a = 7.438 Å, b = 8.032 Å, c = 11.422 Å, α = 80.98°, β = 87.26° and γ = 64.49° (Yousefi et al., Acta Crystallographica C, 2015; COD 2019933). The relaxed volume is 6.3% smaller. In the measured cell, the relaxed fractional coordinates put every atom but H within 0.13 Å of its measured place, and every H within 0.30 Å. A measured place of H is often rough, above all where it was found with X-rays, which hardly see H and put it too near the atom that it is bonded to."], "notes_on_the_results": {"notes": ["DFT reaches this structure both by itself and after a learned potential has taken the relaxation's first steps. No distortion of lower symmetry was looked for, except any that an order of spins or orbitals brings, so the crystal may be unstable against one.", "The lowest orders that were compared lie within 1 meV per magnetic atom of each other, so in this method the crystal would order only below about 10 K, if at all, unless other pairs of spins couple more strongly.", "Its volume ends 6% smaller than in the measured structure from which it began. The calculation leaves out thermal and zero-point expansion.", "The strongest bonds, judged by their lengths, form separate CuC₁₁O₅N₄H₁₀ groups, and the shortest contact between those is O–H at 1.77 Å. Between atoms other than H it is O–O at 2.69 Å.", "The magnetic order is undecided, since the lowest states are too close to rank with confidence.", "The gap depends on the order: in r²SCAN+rVV10 and on the same k-points, another state, with a net moment of 1.0 μB per formula unit, has a gap that is 0.05 eV narrower.", "The band gap is indirect, from Γ to the zone-boundary point k = (0.5, 0.5, 0.5). The least direct gap lies at the zone-boundary point k = (0.5, 0.5, 0.5). Here k is in the reciprocal axes of the conventional cell."]}, "run_times": {"relaxation_and_ground_state": ["The learned potential PET-MAD, first guess at the structure, which DFT may not use (62 atoms): 43 s on 4 vCPUs (AMD EPYC).", "r²SCAN+rVV10 single point, 25 runs: from 8 s (62 atoms, 18 k-points, light settings) to 29 s (124 atoms, 9 k-points, spin-polarised, light settings) on 16 vCPUs, summing to 6.8 min.", "r²SCAN+rVV10 relaxation, 5 runs (62 atoms, spin-polarised): from 20 s (18 k-points, 2 steps) to 1.8 min (75 k-points, 2 steps) on 16 vCPUs (AMD EPYC), summing to 5.4 min.", "r²SCAN+rVV10 single point with band energies, 2 runs (62 atoms, 75 k-points, spin-polarised): 1.7 min (bands at 14 k-points) and 2.5 min (bands at 89 k-points) on 16 vCPUs (AMD EPYC).", "Together these used 4.4 vCPU-hours."]}}